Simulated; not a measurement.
{"material": "amorphous Hf₂P₂O₉ on GaN", "family": "amorphous insulators on GaN and silicon carbide", "design": {"channel": "GaN", "host": "P", "guest": "Hf", "share": 0.5, "nitrogen": 0}, "what": "one periodic stack of amorphous Hf₂P₂O₉ and GaN(0001), with two interfaces", "formula": "Ga120Hf16H18N120O81P16", "method": "Quenched from the melt with the learned potential PET-MAD, and partly relaxed in r²SCAN with the channel's inner planes held. The barriers use this stack's line-up, HSE06 edges for the channel, and dielectric-dependent PBE0 edges for the vibrating glass. The channel is two mirrored halves, whose backs are capped with hydrogen and face each other across a gap.", "check_against_measurements": {"summary": "Barriers for holes were compared with 18 photoemission values from three groups, mostly of simple oxides on GaN. A change of insulator within one group's values was 0.63 eV off, against 1.03 eV for predicting no change, but among the metal oxides alone it was hardly better than predicting no change. Barriers for electrons failed the same check (1.6 eV off, no better than no change), and oxynitrides, the interface's own dipole and the other properties are unchecked.", "properties": {"barrier for holes": {"bar": "missed, with an error in a change of 0.63 eV, where 0.5 was allowed and predicting no change gives 1.03", "least_change_taken_as_resolved": "0.65 eV"}}, "failed": {"barrier for electrons": "an error in a change of 1.63 eV, against a bar of 0.50 and 1.60 for predicting no change"}}, "known_limit": "Against 12 measured cases on GaN and SiC, ten of this method's conduction edges were within about 0.8 eV, as often high as low. MgO's was about 3 eV too low, and that of an oxide of Al and Ti 1.5 eV too high. So a change in the barrier for electrons between insulators was no better than predicting none.", "caveats": ["By our own rule, a cell is partly crystallised if its cations' strongest Bragg peak is over half a perfect crystal's. Glassy ones have 0.15 to 0.4 of it, and some lie between.", "The hybrid's gaps of these glasses can miss those of real films by about 2 eV either way. Silica's is 9.9 eV against a measured 8.9 (Afanas'ev and Stesmans, 2000), and MgO's barriers on GaN are 2.3 eV for holes and 0.1 for electrons, against a measured 1.2 and 2.8 (Supardan and colleagues, 2019)."], "against_photoemission": "This very pair wasn't compared. In the check's HfO₂ on GaN, the barrier for holes is 0.31 eV above the median of 2 series of measurements (whose values span 1.3 eV). This design may miss by another amount.", "quench_ps": 13.8, "partly_crystallised": false, "strongest_bragg_peak_of_the_cations": 0.355, "barriers_ev": {"electrons": 2.908, "holes": 2.258}, "r2scan_gap_at_one_k_point_ev": 1.707, "largest_force_left_ev_angstrom": 0.089, "structure_from_learned_potential": {"lattice_angstrom": [[9.567, 5.524, 0.0], [-9.567, 5.524, 0.0], [0.0, 0.0, 45.468]], "sites_fractional": [["Ga", 0.0072, 0.502, 0.6199], ["Ga", 0.1769, 0.8332, 0.6156], ["Ga", 0.0083, 0.0027, 0.6172], ["Ga", 0.1614, 0.3434, 0.6184], ["Ga", 0.3304, 0.6588, 0.6178], ["Ga", 0.3336, 0.172, 0.6148], ["Ga", 0.5022, 0.4998, 0.6166], ["Ga", 0.6652, 0.8294, 0.6182], ["Ga", 0.5027, 0.0038, 0.6139], ["Ga", 0.6684, 0.333, 0.6162], ["Ga", 0.8357, 0.6684, 0.6134], ["Ga", 0.8409, 0.1685, 0.6155], ["N", 0.17, 0.6659, 0.6026], ["N", 0.3359, 0.0049, 0.6021], ["N", 0.1667, 0.1746, 0.6029], ["N", 0.3356, 0.4978, 0.6029], ["N", 0.4992, 0.8322, 0.6042], ["N", 0.5034, 0.3338, 0.6023], ["N", 0.6664, 0.6683, 0.6021], ["N", 0.8343, 0.9944, 0.605], ["N", 0.6707, 0.1671, 0.6027], ["N", 0.8353, 0.4984, 0.6031], ["N", 0.0099, 0.8366, 0.603], ["N", 0.9951, 0.3314, 0.6001], ["Ga", 0.1664, 0.6652, 0.5601], ["Ga", 0.3331, 0.0006, 0.5592], ["Ga", 0.1662, 0.1688, 0.5602], ["Ga", 0.3328, 0.4988, 0.5602], ["Ga", 0.4995, 0.832, 0.5603], ["Ga", 0.5008, 0.3338, 0.5596], ["Ga", 0.6658, 0.6669, 0.5595], ["Ga", 0.8335, 0.9991, 0.5606], ["Ga", 0.6682, 0.1676, 0.5596], ["Ga", 0.8345, 0.4989, 0.5602], ["Ga", 0.0021, 0.8345, 0.5598], ["Ga", 0.0001, 0.3337, 0.5591], ["N", 0.0, 0.5, 0.5459], ["N", 0.1667, 0.8333, 0.5459], ["N", 0.0, 0.0, 0.5459], ["N", 0.1667, 0.3333, 0.5459], ["N", 0.3333, 0.6667, 0.5459], ["N", 0.3333, 0.1667, 0.5459], ["N", 0.5, 0.5, 0.5459], ["N", 0.6667, 0.8333, 0.5459], ["N", 0.5, 0.0, 0.5459], ["N", 0.6667, 0.3333, 0.5459], ["N", 0.8333, 0.6667, 0.5459], ["N", 0.8333, 0.1667, 0.5459], ["Ga", 0.0, 0.5, 0.5028], ["Ga", 0.1667, 0.8333, 0.5028], ["Ga", 0.0, 0.0, 0.5028], ["Ga", 0.1667, 0.3333, 0.5028], ["Ga", 0.3333, 0.6667, 0.5028], ["Ga", 0.3333, 0.1667, 0.5028], ["Ga", 0.5, 0.5, 0.5028], ["Ga", 0.6667, 0.8333, 0.5028], ["Ga", 0.5, 0.0, 0.5028], ["Ga", 0.6667, 0.3333, 0.5028], ["Ga", 0.8333, 0.6667, 0.5028], ["Ga", 0.8333, 0.1667, 0.5028], ["N", 0.1667, 0.6667, 0.4888], ["N", 0.3333, 1.0, 0.4888], ["N", 0.1667, 0.1667, 0.4888], ["N", 0.3333, 0.5, 0.4888], ["N", 0.5, 0.8333, 0.4888], ["N", 0.5, 0.3333, 0.4888], ["N", 0.6667, 0.6667, 0.4888], ["N", 0.8333, 1.0, 0.4888], ["N", 0.6667, 0.1667, 0.4888], ["N", 0.8333, 0.5, 0.4888], ["N", 0.0, 0.8333, 0.4888], ["N", 1.0, 0.3333, 0.4888], ["Ga", 0.1667, 0.6667, 0.4457], ["Ga", 0.3333, 1.0, 0.4457], ["Ga", 0.1667, 0.1667, 0.4457], ["Ga", 0.3333, 0.5, 0.4457], ["Ga", 0.5, 0.8333, 0.4457], ["Ga", 0.5, 0.3333, 0.4457], ["Ga", 0.6667, 0.6667, 0.4457], ["Ga", 0.8333, 1.0, 0.4457], ["Ga", 0.6667, 0.1667, 0.4457], ["Ga", 0.8333, 0.5, 0.4457], ["Ga", 0.0, 0.8333, 0.4457], ["Ga", 1.0, 0.3333, 0.4457], ["N", 0.0, 0.5, 0.4316], ["N", 0.1667, 0.8333, 0.4316], ["N", 0.0, 0.0, 0.4316], ["N", 0.1667, 0.3333, 0.4316], ["N", 0.3333, 0.6667, 0.4316], ["N", 0.3333, 0.1667, 0.4316], ["N", 0.5, 0.5, 0.4316], ["N", 0.6667, 0.8333, 0.4316], ["N", 0.5, 0.0, 0.4316], ["N", 0.6667, 0.3333, 0.4316], ["N", 0.8333, 0.6667, 0.4316], ["N", 0.8333, 0.1667, 0.4316], ["Ga", 0.0, 0.5, 0.3886], ["Ga", 0.1667, 0.8333, 0.3886], ["Ga", 0.0, 0.0, 0.3886], ["Ga", 0.1667, 0.3333, 0.3886], ["Ga", 0.3333, 0.6667, 0.3886], ["Ga", 0.3333, 0.1667, 0.3886], ["Ga", 0.5, 0.5, 0.3886], ["Ga", 0.6667, 0.8333, 0.3886], ["Ga", 0.5, 0.0, 0.3886], ["Ga", 0.6667, 0.3333, 0.3886], ["Ga", 0.8333, 0.6667, 0.3886], ["Ga", 0.8333, 0.1667, 0.3886], ["N", 0.1667, 0.6667, 0.3745], ["N", 0.3333, 1.0, 0.3745], ["N", 0.1667, 0.1667, 0.3745], ["N", 0.3333, 0.5, 0.3745], ["N", 0.5, 0.8333, 0.3745], ["N", 0.5, 0.3333, 0.3745], ["N", 0.6667, 0.6667, 0.3745], ["N", 0.8333, 1.0, 0.3745], ["N", 0.6667, 0.1667, 0.3745], ["N", 0.8333, 0.5, 0.3745], ["N", 0.0, 0.8333, 0.3745], ["N", 1.0, 0.3333, 0.3745], ["H", 0.3333, 1.0, 0.3521], ["H", 0.1667, 0.1667, 0.3521], ["H", 0.3333, 0.5, 0.3521], ["H", 0.5, 0.8333, 0.3521], ["H", 0.6667, 0.6667, 0.3521], ["H", 0.6667, 0.1667, 0.3521], ["H", 0.8333, 0.5, 0.3521], ["H", 0.0, 0.8333, 0.3521], ["H", 1.0, 0.3333, 0.3521], ["Ga", 0.9971, 0.4963, 0.9984], ["Ga", 0.1678, 0.8296, 0.0041], ["Ga", 0.9933, 0.9978, 0.001], ["Ga", 0.1714, 0.3315, 0.9981], ["Ga", 0.3246, 0.6553, 0.0], ["Ga", 0.3287, 0.1621, 0.0003], ["Ga", 0.5028, 0.5127, 0.9954], ["Ga", 0.6543, 0.8167, 0.9984], ["Ga", 0.497, 0.9936, 0.9995], ["Ga", 0.6602, 0.3262, 0.0022], ["Ga", 0.8418, 0.6704, 0.9987], ["Ga", 0.832, 0.1637, 0.0021], ["N", 0.1588, 0.6571, 0.0152], ["N", 0.3359, 0.0004, 0.0152], ["N", 0.1616, 0.1617, 0.014], ["N", 0.3325, 0.4951, 0.0144], ["N", 0.4938, 0.8272, 0.014], ["N", 0.4954, 0.3355, 0.0127], ["N", 0.6761, 0.6635, 0.0137], ["N", 0.8248, 0.9922, 0.0149], ["N", 0.6635, 0.1606, 0.0147], ["N", 0.8314, 0.4976, 0.0124], ["N", 0.0006, 0.8348, 0.0144], ["N", 0.0026, 0.3333, 0.0125], ["Ga", 0.166, 0.6644, 0.0575], ["Ga", 0.3349, 0.001, 0.0575], ["Ga", 0.166, 0.1664, 0.0568], ["Ga", 0.334, 0.4993, 0.0566], ["Ga", 0.4996, 0.8326, 0.0566], ["Ga", 0.4986, 0.3348, 0.0561], ["Ga", 0.6676, 0.666, 0.0564], ["Ga", 0.8316, 0.9981, 0.0571], ["Ga", 0.6658, 0.1649, 0.0574], ["Ga", 0.8338, 0.5007, 0.0565], ["Ga", 0.9991, 0.8335, 0.0573], ["Ga", 0.0017, 0.3343, 0.0563], ["N", 0.0, 0.5, 0.0712], ["N", 0.1667, 0.8333, 0.0712], ["N", 0.0, 0.0, 0.0712], ["N", 0.1667, 0.3333, 0.0712], ["N", 0.3333, 0.6667, 0.0712], ["N", 0.3333, 0.1667, 0.0712], ["N", 0.5, 0.5, 0.0712], ["N", 0.6667, 0.8333, 0.0712], ["N", 0.5, 0.0, 0.0712], ["N", 0.6667, 0.3333, 0.0712], ["N", 0.8333, 0.6667, 0.0712], ["N", 0.8333, 0.1667, 0.0712], ["Ga", 0.0, 0.5, 0.1142], ["Ga", 0.1667, 0.8333, 0.1142], ["Ga", 0.0, 0.0, 0.1142], ["Ga", 0.1667, 0.3333, 0.1142], ["Ga", 0.3333, 0.6667, 0.1142], ["Ga", 0.3333, 0.1667, 0.1142], ["Ga", 0.5, 0.5, 0.1142], ["Ga", 0.6667, 0.8333, 0.1142], ["Ga", 0.5, 0.0, 0.1142], ["Ga", 0.6667, 0.3333, 0.1142], ["Ga", 0.8333, 0.6667, 0.1142], ["Ga", 0.8333, 0.1667, 0.1142], ["N", 0.1667, 0.6667, 0.1283], ["N", 0.3333, 1.0, 0.1283], ["N", 0.1667, 0.1667, 0.1283], ["N", 0.3333, 0.5, 0.1283], ["N", 0.5, 0.8333, 0.1283], ["N", 0.5, 0.3333, 0.1283], ["N", 0.6667, 0.6667, 0.1283], ["N", 0.8333, 1.0, 0.1283], ["N", 0.6667, 0.1667, 0.1283], ["N", 0.8333, 0.5, 0.1283], ["N", 0.0, 0.8333, 0.1283], ["N", 1.0, 0.3333, 0.1283], ["Ga", 0.1667, 0.6667, 0.1714], ["Ga", 0.3333, 1.0, 0.1714], ["Ga", 0.1667, 0.1667, 0.1714], ["Ga", 0.3333, 0.5, 0.1714], ["Ga", 0.5, 0.8333, 0.1714], ["Ga", 0.5, 0.3333, 0.1714], ["Ga", 0.6667, 0.6667, 0.1714], ["Ga", 0.8333, 1.0, 0.1714], ["Ga", 0.6667, 0.1667, 0.1714], ["Ga", 0.8333, 0.5, 0.1714], ["Ga", 0.0, 0.8333, 0.1714], ["Ga", 1.0, 0.3333, 0.1714], ["N", 0.0, 0.5, 0.1854], ["N", 0.1667, 0.8333, 0.1854], ["N", 0.0, 0.0, 0.1854], ["N", 0.1667, 0.3333, 0.1854], ["N", 0.3333, 0.6667, 0.1854], ["N", 0.3333, 0.1667, 0.1854], ["N", 0.5, 0.5, 0.1854], ["N", 0.6667, 0.8333, 0.1854], ["N", 0.5, 0.0, 0.1854], ["N", 0.6667, 0.3333, 0.1854], ["N", 0.8333, 0.6667, 0.1854], ["N", 0.8333, 0.1667, 0.1854], ["Ga", 0.0, 0.5, 0.2285], ["Ga", 0.1667, 0.8333, 0.2285], ["Ga", 0.0, 0.0, 0.2285], ["Ga", 0.1667, 0.3333, 0.2285], ["Ga", 0.3333, 0.6667, 0.2285], ["Ga", 0.3333, 0.1667, 0.2285], ["Ga", 0.5, 0.5, 0.2285], ["Ga", 0.6667, 0.8333, 0.2285], ["Ga", 0.5, 0.0, 0.2285], ["Ga", 0.6667, 0.3333, 0.2285], ["Ga", 0.8333, 0.6667, 0.2285], ["Ga", 0.8333, 0.1667, 0.2285], ["N", 0.1667, 0.6667, 0.2426], ["N", 0.3333, 1.0, 0.2426], ["N", 0.1667, 0.1667, 0.2426], ["N", 0.3333, 0.5, 0.2426], ["N", 0.5, 0.8333, 0.2426], ["N", 0.5, 0.3333, 0.2426], ["N", 0.6667, 0.6667, 0.2426], ["N", 0.8333, 1.0, 0.2426], ["N", 0.6667, 0.1667, 0.2426], ["N", 0.8333, 0.5, 0.2426], ["N", 0.0, 0.8333, 0.2426], ["N", 1.0, 0.3333, 0.2426], ["H", 0.3333, 1.0, 0.265], ["H", 0.1667, 0.1667, 0.265], ["H", 0.3333, 0.5, 0.265], ["H", 0.5, 0.8333, 0.265], ["H", 0.6667, 0.6667, 0.265], ["H", 0.6667, 0.1667, 0.265], ["H", 0.8333, 0.5, 0.265], ["H", 0.0, 0.8333, 0.265], ["H", 1.0, 0.3333, 0.265], ["O", 0.3081, 0.8167, 0.9106], ["O", 0.987, 0.9369, 0.8533], ["P", 0.0727, 0.8839, 0.8377], ["Hf", 0.0563, 0.368, 0.6851], ["O", 0.9889, 0.1753, 0.8723], ["O", 0.0232, 0.2175, 0.7155], ["P", 0.5339, 0.3517, 0.7913], ["O", 0.3442, 0.7083, 0.7425], ["P", 0.5989, 0.3397, 0.9392], ["Hf", 0.727, 0.1991, 0.6829], ["Hf", 0.0575, 0.4866, 0.8063], ["O", 0.6959, 0.1787, 0.7891], ["P", 0.8984, 0.0847, 0.7274], ["O", 0.1327, 0.7265, 0.7353], ["O", 0.399, 0.4435, 0.9006], ["O", 0.8504, 0.781, 0.9053], ["O", 0.4659, 0.5892, 0.8555], ["O", 0.0485, 0.5155, 0.8515], ["O", 0.4635, 0.9538, 0.9586], ["O", 0.5256, 0.6619, 0.9697], ["O", 0.5015, 0.7987, 0.8085], ["P", 0.9424, 0.7571, 0.9259], ["O", 0.5167, 0.031, 0.6565], ["O", 0.6065, 0.3144, 0.8175], ["Hf", 0.3199, 0.2871, 0.9313], ["Hf", 0.6479, 0.063, 0.7513], ["Hf", 0.0455, 0.871, 0.7294], ["O", 0.6878, 0.9062, 0.9589], ["O", 0.2101, 0.0082, 0.8261], ["O", 0.9977, 0.7995, 0.8103], ["O", 0.9767, 0.5901, 0.6561], ["O", 0.7986, 0.5633, 0.6963], ["O", 0.286, 0.6464, 0.9604], ["P", 0.4845, 0.7084, 0.7419], ["P", 0.8337, 0.0261, 0.9491], ["Hf", 0.3946, 0.13, 0.7299], ["O", 0.06, 0.0183, 0.6568], ["O", 0.8683, 0.1971, 0.6555], ["O", 0.5358, 0.4239, 0.9526], ["P", 0.6313, 0.1828, 0.8186], ["O", 0.4453, 0.9989, 0.7581], ["Hf", 0.8318, 0.6395, 0.7889], ["O", 0.9759, 0.2983, 0.8181], ["O", 0.9788, 0.6324, 0.9131], ["O", 0.892, 0.735, 0.7517], ["O", 0.1672, 0.8177, 0.9649], ["O", 0.4686, 0.32, 0.7146], ["O", 0.0243, 0.7898, 0.689], ["O", 0.855, 0.1003, 0.7583], ["O", 0.9034, 0.5156, 0.7978], ["O", 0.9472, 0.4712, 0.9564], ["O", 0.6569, 0.3155, 0.6581], ["P", 0.4973, 0.7359, 0.6773], ["O", 0.9507, 0.998, 0.9601], ["O", 0.2108, 0.0009, 0.7552], ["O", 0.4989, 0.7055, 0.9041], ["O", 0.8833, 0.36, 0.6986], ["O", 0.6355, 0.8173, 0.6613], ["O", 0.3398, 0.9789, 0.698], ["O", 0.8296, 0.7033, 0.6526], ["Hf", 0.5049, 0.6084, 0.8126], ["O", 0.1873, 0.1452, 0.9047], ["O", 0.4865, 0.605, 0.7624], ["O", 0.9186, 0.3866, 0.9032], ["O", 0.3127, 0.1302, 0.9598], ["P", 0.9109, 0.6596, 0.6738], ["Hf", 0.601, 0.4273, 0.6844], ["O", 0.8814, 0.7018, 0.9562], ["O", 0.5045, 0.667, 0.7075], ["O", 0.9231, 0.9625, 0.7233], ["P", 0.3857, 0.9212, 0.6738], ["O", 0.1216, 0.4585, 0.6456], ["O", 0.3817, 0.6382, 0.6573], ["O", 0.5243, 0.4953, 0.6561], ["O", 0.8534, 0.164, 0.9612], ["O", 0.4485, 0.8383, 0.6904], ["Hf", 0.292, 0.9525, 0.9392], ["O", 0.6434, 0.2715, 0.9625], ["O", 0.266, 0.7915, 0.7989], ["O", 0.1779, 0.2746, 0.6664], ["O", 0.2569, 0.5506, 0.8858], ["O", 0.2205, 0.3324, 0.9598], ["O", 0.7624, 0.061, 0.7097], ["O", 0.3399, 0.7792, 0.85], ["O", 0.5968, 0.8574, 0.746], ["Hf", 0.4619, 0.7696, 0.943], ["O", 0.272, 0.8297, 0.6524], ["O", 0.1148, 0.513, 0.7614], ["O", 0.1995, 0.1018, 0.7037], ["O", 0.7435, 0.4454, 0.9231], ["O", 0.721, 0.2054, 0.8453], ["Hf", 0.9282, 0.3002, 0.8603], ["O", 0.1043, 0.7958, 0.859], ["P", 0.4053, 0.571, 0.8868], ["P", 0.3511, 0.7454, 0.8182], ["Hf", 0.9955, 0.0201, 0.8932], ["O", 0.0858, 0.8888, 0.9203], ["O", 0.6013, 0.167, 0.7196], ["Hf", 0.1833, 0.6867, 0.8795], ["O", 0.4362, 0.214, 0.7751], ["O", 0.4438, 0.4025, 0.8056], ["O", 0.3244, 0.1664, 0.6558], ["O", 0.648, 0.4561, 0.7718], ["O", 0.8377, 0.0273, 0.9159], ["O", 0.6986, 0.6744, 0.8114], ["O", 0.2811, 0.5848, 0.8126], ["Hf", 0.3168, 0.9919, 0.7917], ["P", 0.1766, 0.6188, 0.7371], ["O", 0.4847, 0.0573, 0.8203], ["P", 0.1886, 0.1407, 0.6719], ["P", 0.8987, 0.4737, 0.9259], ["O", 0.4965, 0.2432, 0.9164], ["O", 0.1715, 0.547, 0.7077]]}, "structure_after_r2scan": {"lattice_angstrom": [[9.567, 5.524, 0.0], [-9.567, 5.524, 0.0], [0.0, 0.0, 45.468]], "sites_fractional": [["Ga", 0.0096, 0.5032, 0.62], ["Ga", 0.1778, 0.8348, 0.6162], ["Ga", 0.0074, 0.0046, 0.6174], ["Ga", 0.164, 0.3442, 0.6186], ["Ga", 0.3281, 0.6572, 0.6187], ["Ga", 0.3337, 0.1721, 0.6146], ["Ga", 0.5016, 0.5005, 0.6168], ["Ga", 0.6649, 0.8312, 0.618], ["Ga", 0.503, 0.0049, 0.6139], ["Ga", 0.6692, 0.335, 0.6167], ["Ga", 0.8341, 0.6667, 0.6147], ["Ga", 0.8416, 0.171, 0.6158], ["N", 0.1706, 0.6681, 0.6028], ["N", 0.3362, 0.0053, 0.6019], ["N", 0.1667, 0.1746, 0.6027], ["N", 0.3366, 0.4994, 0.6027], ["N", 0.4986, 0.8327, 0.6043], ["N", 0.5039, 0.3347, 0.6025], ["N", 0.6677, 0.6697, 0.6026], ["N", 0.8342, 0.9964, 0.6049], ["N", 0.6713, 0.1691, 0.6029], ["N", 0.8373, 0.4996, 0.6034], ["N", 0.0077, 0.8358, 0.6044], ["N", 0.9973, 0.3328, 0.6003], ["Ga", 0.1667, 0.6655, 0.5601], ["Ga", 0.3332, 0.0006, 0.5592], ["Ga", 0.1662, 0.169, 0.5601], ["Ga", 0.3329, 0.4992, 0.5602], ["Ga", 0.4992, 0.8319, 0.5605], ["Ga", 0.501, 0.334, 0.5597], ["Ga", 0.6661, 0.667, 0.5598], ["Ga", 0.8334, 0.9995, 0.5606], ["Ga", 0.6683, 0.168, 0.5597], ["Ga", 0.8348, 0.4991, 0.5604], ["Ga", 0.0016, 0.8341, 0.5603], ["Ga", 0.0004, 0.3339, 0.5592], ["N", 0.0, 0.5, 0.5459], ["N", 0.1667, 0.8333, 0.5459], ["N", 0.0, 0.0, 0.5459], ["N", 0.1667, 0.3333, 0.5459], ["N", 0.3333, 0.6667, 0.5459], ["N", 0.3333, 0.1667, 0.5459], ["N", 0.5, 0.5, 0.5459], ["N", 0.6667, 0.8333, 0.5459], ["N", 0.5, 0.0, 0.5459], ["N", 0.6667, 0.3333, 0.5459], ["N", 0.8333, 0.6667, 0.5459], ["N", 0.8333, 0.1667, 0.5459], ["Ga", 0.0, 0.5, 0.5028], ["Ga", 0.1667, 0.8333, 0.5028], ["Ga", 0.0, 0.0, 0.5028], ["Ga", 0.1667, 0.3333, 0.5028], ["Ga", 0.3333, 0.6667, 0.5028], ["Ga", 0.3333, 0.1667, 0.5028], ["Ga", 0.5, 0.5, 0.5028], ["Ga", 0.6667, 0.8333, 0.5028], ["Ga", 0.5, 0.0, 0.5028], ["Ga", 0.6667, 0.3333, 0.5028], ["Ga", 0.8333, 0.6667, 0.5028], ["Ga", 0.8333, 0.1667, 0.5028], ["N", 0.1667, 0.6667, 0.4888], ["N", 0.3333, 1.0, 0.4888], ["N", 0.1667, 0.1667, 0.4888], ["N", 0.3333, 0.5, 0.4888], ["N", 0.5, 0.8333, 0.4888], ["N", 0.5, 0.3333, 0.4888], ["N", 0.6667, 0.6667, 0.4888], ["N", 0.8333, 1.0, 0.4888], ["N", 0.6667, 0.1667, 0.4888], ["N", 0.8333, 0.5, 0.4888], ["N", 0.0, 0.8333, 0.4888], ["N", 1.0, 0.3333, 0.4888], ["Ga", 0.1667, 0.6667, 0.4457], ["Ga", 0.3333, 1.0, 0.4457], ["Ga", 0.1667, 0.1667, 0.4457], ["Ga", 0.3333, 0.5, 0.4457], ["Ga", 0.5, 0.8333, 0.4457], ["Ga", 0.5, 0.3333, 0.4457], ["Ga", 0.6667, 0.6667, 0.4457], ["Ga", 0.8333, 1.0, 0.4457], ["Ga", 0.6667, 0.1667, 0.4457], ["Ga", 0.8333, 0.5, 0.4457], ["Ga", 0.0, 0.8333, 0.4457], ["Ga", 1.0, 0.3333, 0.4457], ["N", 0.0, 0.5, 0.4316], ["N", 0.1667, 0.8333, 0.4316], ["N", 0.0, 0.0, 0.4316], ["N", 0.1667, 0.3333, 0.4316], ["N", 0.3333, 0.6667, 0.4316], ["N", 0.3333, 0.1667, 0.4316], ["N", 0.5, 0.5, 0.4316], ["N", 0.6667, 0.8333, 0.4316], ["N", 0.5, 0.0, 0.4316], ["N", 0.6667, 0.3333, 0.4316], ["N", 0.8333, 0.6667, 0.4316], ["N", 0.8333, 0.1667, 0.4316], ["Ga", 0.0, 0.5, 0.3886], ["Ga", 0.1667, 0.8333, 0.3886], ["Ga", 0.0, 0.0, 0.3886], ["Ga", 0.1667, 0.3333, 0.3886], ["Ga", 0.3333, 0.6667, 0.3886], ["Ga", 0.3333, 0.1667, 0.3886], ["Ga", 0.5, 0.5, 0.3886], ["Ga", 0.6667, 0.8333, 0.3886], ["Ga", 0.5, 0.0, 0.3886], ["Ga", 0.6667, 0.3333, 0.3886], ["Ga", 0.8333, 0.6667, 0.3886], ["Ga", 0.8333, 0.1667, 0.3886], ["N", 0.1667, 0.6667, 0.3745], ["N", 0.3333, 1.0, 0.3745], ["N", 0.1667, 0.1667, 0.3745], ["N", 0.3333, 0.5, 0.3745], ["N", 0.5, 0.8333, 0.3745], ["N", 0.5, 0.3333, 0.3745], ["N", 0.6667, 0.6667, 0.3745], ["N", 0.8333, 1.0, 0.3745], ["N", 0.6667, 0.1667, 0.3745], ["N", 0.8333, 0.5, 0.3745], ["N", 0.0, 0.8333, 0.3745], ["N", 1.0, 0.3333, 0.3745], ["H", 0.3333, 1.0, 0.3521], ["H", 0.1667, 0.1667, 0.3521], ["H", 0.3333, 0.5, 0.3521], ["H", 0.5, 0.8333, 0.3521], ["H", 0.6667, 0.6667, 0.3521], ["H", 0.6667, 0.1667, 0.3521], ["H", 0.8333, 0.5, 0.3521], ["H", 0.0, 0.8333, 0.3521], ["H", 1.0, 0.3333, 0.3521], ["Ga", 0.9967, 0.499, 0.9987], ["Ga", 0.1673, 0.8322, 0.0042], ["Ga", 0.9925, 0.0004, 0.0011], ["Ga", 0.1716, 0.3343, 0.9986], ["Ga", 0.3245, 0.6582, 0.0003], ["Ga", 0.3286, 0.1651, 0.0004], ["Ga", 0.5034, 0.5163, 0.9953], ["Ga", 0.6539, 0.8199, 0.9988], ["Ga", 0.4965, 0.9967, 0.9998], ["Ga", 0.6598, 0.3291, 0.0023], ["Ga", 0.8413, 0.6733, 0.9989], ["Ga", 0.832, 0.1669, 0.0026], ["N", 0.1585, 0.6596, 0.0153], ["N", 0.3353, 0.0029, 0.0153], ["N", 0.1614, 0.1639, 0.014], ["N", 0.3334, 0.4981, 0.0145], ["N", 0.4936, 0.8304, 0.0144], ["N", 0.4952, 0.3376, 0.0129], ["N", 0.676, 0.6662, 0.0139], ["N", 0.8248, 0.9951, 0.0151], ["N", 0.6635, 0.1637, 0.0147], ["N", 0.8313, 0.5003, 0.0125], ["N", 0.0002, 0.8375, 0.0145], ["N", 0.0029, 0.3363, 0.0128], ["Ga", 0.166, 0.6647, 0.0576], ["Ga", 0.3348, 0.0014, 0.0576], ["Ga", 0.166, 0.1666, 0.0568], ["Ga", 0.3342, 0.4998, 0.0566], ["Ga", 0.4995, 0.833, 0.0568], ["Ga", 0.4983, 0.3349, 0.0561], ["Ga", 0.6675, 0.6661, 0.0565], ["Ga", 0.8316, 0.9984, 0.0573], ["Ga", 0.6656, 0.1652, 0.0575], ["Ga", 0.8337, 0.5011, 0.0565], ["Ga", 0.999, 0.8339, 0.0574], ["Ga", 0.002, 0.3349, 0.0565], ["N", 0.0, 0.5, 0.0712], ["N", 0.1667, 0.8333, 0.0712], ["N", 0.0, 0.0, 0.0712], ["N", 0.1667, 0.3333, 0.0712], ["N", 0.3333, 0.6667, 0.0712], ["N", 0.3333, 0.1667, 0.0712], ["N", 0.5, 0.5, 0.0712], ["N", 0.6667, 0.8333, 0.0712], ["N", 0.5, 0.0, 0.0712], ["N", 0.6667, 0.3333, 0.0712], ["N", 0.8333, 0.6667, 0.0712], ["N", 0.8333, 0.1667, 0.0712], ["Ga", 0.0, 0.5, 0.1142], ["Ga", 0.1667, 0.8333, 0.1142], ["Ga", 0.0, 0.0, 0.1142], ["Ga", 0.1667, 0.3333, 0.1142], ["Ga", 0.3333, 0.6667, 0.1142], ["Ga", 0.3333, 0.1667, 0.1142], ["Ga", 0.5, 0.5, 0.1142], ["Ga", 0.6667, 0.8333, 0.1142], ["Ga", 0.5, 0.0, 0.1142], ["Ga", 0.6667, 0.3333, 0.1142], ["Ga", 0.8333, 0.6667, 0.1142], ["Ga", 0.8333, 0.1667, 0.1142], ["N", 0.1667, 0.6667, 0.1283], ["N", 0.3333, 1.0, 0.1283], ["N", 0.1667, 0.1667, 0.1283], ["N", 0.3333, 0.5, 0.1283], ["N", 0.5, 0.8333, 0.1283], ["N", 0.5, 0.3333, 0.1283], ["N", 0.6667, 0.6667, 0.1283], ["N", 0.8333, 1.0, 0.1283], ["N", 0.6667, 0.1667, 0.1283], ["N", 0.8333, 0.5, 0.1283], ["N", 0.0, 0.8333, 0.1283], ["N", 1.0, 0.3333, 0.1283], ["Ga", 0.1667, 0.6667, 0.1714], ["Ga", 0.3333, 1.0, 0.1714], ["Ga", 0.1667, 0.1667, 0.1714], ["Ga", 0.3333, 0.5, 0.1714], ["Ga", 0.5, 0.8333, 0.1714], ["Ga", 0.5, 0.3333, 0.1714], ["Ga", 0.6667, 0.6667, 0.1714], ["Ga", 0.8333, 1.0, 0.1714], ["Ga", 0.6667, 0.1667, 0.1714], ["Ga", 0.8333, 0.5, 0.1714], ["Ga", 0.0, 0.8333, 0.1714], ["Ga", 1.0, 0.3333, 0.1714], ["N", 0.0, 0.5, 0.1854], ["N", 0.1667, 0.8333, 0.1854], ["N", 0.0, 0.0, 0.1854], ["N", 0.1667, 0.3333, 0.1854], ["N", 0.3333, 0.6667, 0.1854], ["N", 0.3333, 0.1667, 0.1854], ["N", 0.5, 0.5, 0.1854], ["N", 0.6667, 0.8333, 0.1854], ["N", 0.5, 0.0, 0.1854], ["N", 0.6667, 0.3333, 0.1854], ["N", 0.8333, 0.6667, 0.1854], ["N", 0.8333, 0.1667, 0.1854], ["Ga", 0.0, 0.5, 0.2285], ["Ga", 0.1667, 0.8333, 0.2285], ["Ga", 0.0, 0.0, 0.2285], ["Ga", 0.1667, 0.3333, 0.2285], ["Ga", 0.3333, 0.6667, 0.2285], ["Ga", 0.3333, 0.1667, 0.2285], ["Ga", 0.5, 0.5, 0.2285], ["Ga", 0.6667, 0.8333, 0.2285], ["Ga", 0.5, 0.0, 0.2285], ["Ga", 0.6667, 0.3333, 0.2285], ["Ga", 0.8333, 0.6667, 0.2285], ["Ga", 0.8333, 0.1667, 0.2285], ["N", 0.1667, 0.6667, 0.2426], ["N", 0.3333, 1.0, 0.2426], ["N", 0.1667, 0.1667, 0.2426], ["N", 0.3333, 0.5, 0.2426], ["N", 0.5, 0.8333, 0.2426], ["N", 0.5, 0.3333, 0.2426], ["N", 0.6667, 0.6667, 0.2426], ["N", 0.8333, 1.0, 0.2426], ["N", 0.6667, 0.1667, 0.2426], ["N", 0.8333, 0.5, 0.2426], ["N", 0.0, 0.8333, 0.2426], ["N", 1.0, 0.3333, 0.2426], ["H", 0.3333, 1.0, 0.265], ["H", 0.1667, 0.1667, 0.265], ["H", 0.3333, 0.5, 0.265], ["H", 0.5, 0.8333, 0.265], ["H", 0.6667, 0.6667, 0.265], ["H", 0.6667, 0.1667, 0.265], ["H", 0.8333, 0.5, 0.265], ["H", 0.0, 0.8333, 0.265], ["H", 1.0, 0.3333, 0.265], ["O", 0.3087, 0.823, 0.9108], ["O", 0.9881, 0.949, 0.8531], ["P", 0.0753, 0.8964, 0.838], ["Hf", 0.0612, 0.3745, 0.6846], ["O", 0.98, 0.1833, 0.8728], ["O", 0.0313, 0.2275, 0.7156], ["P", 0.5361, 0.3679, 0.7902], ["O", 0.3501, 0.7209, 0.7421], ["P", 0.5989, 0.3482, 0.9394], ["Hf", 0.7323, 0.2103, 0.6833], ["Hf", 0.061, 0.4989, 0.8059], ["O", 0.7009, 0.1933, 0.7895], ["P", 0.9046, 0.0957, 0.7274], ["O", 0.139, 0.7357, 0.7322], ["O", 0.3977, 0.4514, 0.9008], ["O", 0.8486, 0.7902, 0.9057], ["O", 0.4714, 0.5992, 0.8556], ["O", 0.051, 0.5308, 0.8508], ["O", 0.4612, 0.9589, 0.9591], ["O", 0.5275, 0.6691, 0.9701], ["O", 0.5063, 0.8135, 0.8087], ["P", 0.9412, 0.7671, 0.9263], ["O", 0.5183, 0.0407, 0.6563], ["O", 0.6095, 0.3322, 0.8164], ["Hf", 0.3182, 0.293, 0.9312], ["Hf", 0.6559, 0.0773, 0.7517], ["Hf", 0.0535, 0.8832, 0.7278], ["O", 0.6863, 0.9153, 0.9598], ["O", 0.2093, 0.0204, 0.8251], ["O", 0.9981, 0.8026, 0.812], ["O", 0.985, 0.5865, 0.6584], ["O", 0.8129, 0.5593, 0.7007], ["O", 0.2889, 0.6533, 0.9607], ["P", 0.4909, 0.7224, 0.742], ["P", 0.8318, 0.0333, 0.9495], ["Hf", 0.4026, 0.1424, 0.7294], ["O", 0.0498, 0.0224, 0.6575], ["O", 0.8724, 0.2079, 0.6556], ["O", 0.5365, 0.432, 0.9533], ["P", 0.634, 0.2008, 0.8184], ["O", 0.4545, 0.0149, 0.7589], ["Hf", 0.8369, 0.6509, 0.7885], ["O", 0.9812, 0.3117, 0.8182], ["O", 0.9786, 0.6438, 0.9135], ["O", 0.9075, 0.7523, 0.752], ["O", 0.1669, 0.8218, 0.9651], ["O", 0.4781, 0.3298, 0.7126], ["O", 0.0177, 0.794, 0.6871], ["O", 0.863, 0.1135, 0.7584], ["O", 0.9034, 0.5234, 0.7977], ["O", 0.9475, 0.4807, 0.9564], ["O", 0.663, 0.3284, 0.6588], ["P", 0.5031, 0.746, 0.6774], ["O", 0.9486, 0.0048, 0.9604], ["O", 0.2171, 0.0094, 0.7543], ["O", 0.4996, 0.7123, 0.9044], ["O", 0.8901, 0.3637, 0.7002], ["O", 0.6415, 0.8235, 0.6612], ["O", 0.3442, 0.9865, 0.6984], ["O", 0.8051, 0.6603, 0.655], ["Hf", 0.5116, 0.6236, 0.8127], ["O", 0.1792, 0.1544, 0.9053], ["O", 0.4923, 0.6191, 0.7626], ["O", 0.9229, 0.4011, 0.9029], ["O", 0.3126, 0.1354, 0.9597], ["P", 0.9125, 0.6495, 0.676], ["Hf", 0.613, 0.4483, 0.6839], ["O", 0.8798, 0.7108, 0.9565], ["O", 0.5134, 0.6808, 0.7079], ["O", 0.927, 0.972, 0.7237], ["P", 0.3892, 0.9299, 0.6738], ["O", 0.131, 0.466, 0.6451], ["O", 0.3856, 0.6465, 0.6582], ["O", 0.513, 0.4932, 0.6563], ["O", 0.8533, 0.1715, 0.9618], ["O", 0.457, 0.8508, 0.6902], ["Hf", 0.2902, 0.9565, 0.9393], ["O", 0.6428, 0.2789, 0.9625], ["O", 0.2701, 0.8054, 0.7989], ["O", 0.1808, 0.2788, 0.6656], ["O", 0.2592, 0.561, 0.8849], ["O", 0.2223, 0.3383, 0.9602], ["O", 0.7691, 0.0721, 0.7098], ["O", 0.3445, 0.7926, 0.8499], ["O", 0.6024, 0.871, 0.7466], ["Hf", 0.4641, 0.7767, 0.9434], ["O", 0.274, 0.8347, 0.6531], ["O", 0.1206, 0.5289, 0.7612], ["O", 0.1987, 0.1066, 0.7032], ["O", 0.7438, 0.4543, 0.9233], ["O", 0.7226, 0.2258, 0.8454], ["Hf", 0.9291, 0.3141, 0.8599], ["O", 0.1142, 0.8178, 0.8604], ["P", 0.4068, 0.5794, 0.8866], ["P", 0.3551, 0.7585, 0.8181], ["Hf", 0.9899, 0.0284, 0.8931], ["O", 0.0842, 0.8992, 0.9214], ["O", 0.6072, 0.1771, 0.7198], ["Hf", 0.1865, 0.6986, 0.8791], ["O", 0.4383, 0.2292, 0.7742], ["O", 0.4458, 0.4175, 0.8049], ["O", 0.3162, 0.1573, 0.6551], ["O", 0.6506, 0.4719, 0.7707], ["O", 0.8326, 0.0335, 0.9163], ["O", 0.7034, 0.6846, 0.8115], ["O", 0.2853, 0.5982, 0.8128], ["Hf", 0.3204, 0.0052, 0.7916], ["P", 0.1833, 0.6291, 0.7359], ["O", 0.4869, 0.0762, 0.8206], ["P", 0.1851, 0.1416, 0.6713], ["P", 0.9, 0.4851, 0.9259], ["O", 0.4966, 0.253, 0.9166], ["O", 0.1804, 0.551, 0.7077]]}, "definitions": "The barrier for holes is the channel's valence edge less the insulator's, and that for electrons is the insulator's conduction edge less the channel's. By our own rule, the glass's valence edge passes over one filled level for every 20 anions, which in oxides usually puts it 0.2 to 0.7 eV under the highest, and with nitrogen can put it further. Its conduction edge passes over up to as many empty levels that are spread over fewer than ten atoms.", "run_times": ["r²SCAN and HSE06 on the channel's crystal (4 atoms): 11 s on 16 vCPUs (Intel Xeon).", "melt, quench and vibrations of the glass with PET-MAD, 6 runs (104 atoms): 1,494 to 1,848 s each on 4 vCPUs (AMD EPYC).", "r²SCAN relaxation of the glass in the DFT code, 6 runs (104 atoms): 165 to 645 s each on 16 vCPUs (AMD EPYC, Intel Xeon).", "levels of the glass in the DFT code, once with HSE06 and twice with dielectric-dependent PBE0, 6 runs (104 atoms): 415 to 674 s each on 16 vCPUs (AMD EPYC, Intel Xeon).", "melt and quench of the insulator on the channel with PET-MAD, 10 runs (281 atoms): 1,276 to 2,698 s each on 16 vCPUs (AMD EPYC).", "r²SCAN relaxation of the stack in the DFT code, 10 runs (371 atoms): 486 to 1,045 s each on 16 vCPUs (AMD EPYC, Intel Xeon)."]}